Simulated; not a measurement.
{"material": "amorphous Sb₅₉Sn₆Se₃₅", "nominal_atomic_percent": {"Sb": 59.0, "Se": 35.0, "Sn": 6.0}, "how_its_cells_were_made": "A learned potential (a NEP) cooled 6 melts of about 100 atoms (starting temperature 1200 K) at 0.7 to 2.1 K/ps, under 0.3 GPa, and another, PET-MAD, annealed them. VASP, in r²SCAN+rVV10 without spin, then relaxed each glass's atoms and volume at 0 K. The melts were cooled under a load, which was chosen to bring six trial glasses near their measured densities. So fast a quench leaves more disorder than a real glass has, and the composition may really crystallise or unmix.", "cell": "Number 4 of 6. One cell's values scatter about the glass's.", "atoms_in_the_cell": {"Sb": 60, "Se": 36, "Sn": 6}, "structure": {"method": "A learned potential's quench, last relaxed in r²SCAN+rVV10 by our DFT code.", "cubic_cell_side_angstrom": 14.697, "positions_angstrom": {"Sb": [[5.29, 5.82, 5.13], [5.06, 2.26, 14.62], [12.56, 14.52, 12.16], [6.97, 1.29, 12.65], [1.63, 1.72, 6.4], [2.46, 14.48, 8.41], [9.0, 6.11, 9.97], [5.61, 8.58, 11.76], [10.1, 12.23, 14.02], [3.8, 6.69, 10.22], [9.16, 3.37, 11.29], [14.52, 5.43, 7.82], [6.8, 12.36, 6.81], [13.92, 2.58, 7.77], [6.1, 13.71, 10.92], [4.06, 11.98, 12.05], [9.22, 10.62, 6.87], [12.54, 4.3, 13.41], [7.48, 6.47, 12.36], [8.0, 13.06, 1.17], [14.66, 6.34, 5.05], [9.92, 11.8, 2.94], [7.88, 10.56, 12.98], [11.79, 6.41, 7.8], [5.52, 8.27, 6.78], [14.35, 13.18, 3.34], [6.44, 6.9, 0.9], [2.84, 3.83, 7.94], [11.41, 14.69, 3.59], [7.12, 3.86, 1.12], [5.3, 0.23, 8.32], [8.52, 9.63, 4.35], [10.81, 3.8, 3.44], [1.26, 6.82, 13.75], [0.01, 9.14, 5.98], [0.65, 1.19, 2.96], [13.08, 7.07, 14.09], [0.11, 11.91, 13.7], [5.32, 2.81, 10.84], [14.37, 9.21, 10.63], [2.47, 2.0, 10.21], [4.39, 13.19, 14.66], [9.37, 1.58, 2.14], [1.64, 13.6, 11.86], [2.42, 12.0, 3.33], [5.15, 10.62, 5.14], [9.19, 8.18, 13.98], [5.51, 3.36, 7.07], [8.29, 6.32, 5.1], [9.29, 13.56, 9.76], [1.61, 3.94, 13.69], [11.3, 8.89, 12.05], [2.92, 8.1, 7.89], [4.34, 4.48, 12.97], [6.16, 5.06, 9.24], [7.83, 8.93, 8.81], [7.85, 1.41, 4.58], [0.91, 6.48, 10.84], [3.12, 10.81, 8.9], [14.39, 1.46, 0.21]], "Se": [[12.83, 10.07, 4.4], [12.49, 2.15, 4.62], [1.25, 9.8, 12.67], [6.29, 11.12, 9.13], [11.53, 6.54, 10.94], [6.08, 3.2, 3.47], [4.77, 7.42, 2.81], [8.33, 1.1, 8.97], [13.05, 3.54, 1.15], [2.59, 0.32, 13.82], [9.88, 14.37, 12.24], [6.25, 14.04, 4.01], [12.67, 8.82, 7.92], [3.11, 11.72, 6.43], [2.64, 3.85, 1.38], [4.56, 8.19, 14.08], [9.96, 4.2, 13.68], [14.32, 13.65, 5.89], [9.64, 10.21, 10.49], [2.67, 11.39, 0.8], [12.83, 11.95, 11.88], [8.92, 6.25, 2.65], [14.61, 2.45, 10.29], [11.42, 2.79, 10.34], [3.04, 0.25, 2.48], [1.7, 9.43, 3.6], [13.31, 7.12, 1.97], [12.44, 14.32, 0.13], [10.0, 13.9, 5.64], [6.52, 10.97, 0.64], [11.88, 14.09, 9.0], [11.98, 6.26, 5.14], [9.33, 3.99, 5.72], [0.52, 11.13, 9.1], [10.98, 10.11, 1.18], [2.69, 5.17, 4.82]], "Sn": [[10.99, 8.19, 3.29], [2.19, 6.28, 2.37], [14.17, 9.83, 2.01], [4.36, 1.16, 4.54], [12.1, 12.36, 6.82], [10.81, 1.69, 7.82]]}}, "density": {"method": "The volume that VASP's r²SCAN+rVV10 gave after the learned potential's quench.", "known_error": "It was about 4% under the measured density in 32 chalcogenide glasses and films.", "g_per_cm3": 5.68}, "thermal_conductivity": {"method": "Calculated by the harmonic theory of Allen and Feldman, in r²SCAN+rVV10 without spin, by our plane-wave PAW DFT code. That relaxed the cell's atoms again at its volume, to 0.003 eV/Å, and found its force constants by perturbation theory, at 300 eV and Γ. They were interpolated to 4×4×4 wavevectors. The long-ranged forces of the Born charges are left out in this cell, where the filled and empty levels at that k-point, which may be a defect's, lie within 0.5 eV, and the levels there are smeared by 0.05 eV. A mode's diffusivity sums its couplings to the others by the heat flux, and we gave that sum's delta function a Gaussian's standard deviation of 0.31 meV, which is four spacings of the lower half of the modes. The modes have Bose–Einstein statistics, and the structure is frozen at every temperature. Anharmonicity, the long free paths of sound waves, any electrons' heat and a film's interfaces are left out.", "known_error": "It usually reads low, and it failed its check on changes. For about 35 chalcogenide glasses and films at room temperature, it gave a median of about 0.75 of the measured value, and 0.6 to 1.15 for eight in ten. Most bulk selenides read about 0.7, as did Ge₂Sb₂Te₅, the best-measured film, while one laboratory's films and two Te-rich glasses mostly read high. It followed the changes among bulk Ge–Ga–Se glasses, but among like tellurides it did worse than assuming none. Other temperatures are unchecked, and many such glasses soften or crystallise below 600 K.", "at_300_k_w_per_m_k": 0.173, "along_x_y_and_z_at_300_k_w_per_m_k": [0.191, 0.162, 0.165], "by_temperature_w_per_m_k": {"100 K": 0.16, "150 K": 0.168, "200 K": 0.17, "250 K": 0.172, "300 K": 0.173, "400 K": 0.173, "500 K": 0.174, "600 K": 0.174}}, "notes_on_the_results": {"remarks": ["4 of the 6 melts showed Bragg peaks at first, and ended amorphous only when cooled again, faster."]}, "run_times": ["r²SCAN+rVV10 relaxation, perturbation theory and Allen–Feldman sums in our DFT code (102 atoms): 4,083 s on 16 vCPUs (Intel Xeon)."]}